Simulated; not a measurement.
{"formula": "Ag2InGa", "space_group": "R-3m", "property": "relaxed structure and formation energy", "method": {"name": "r²SCAN", "program": "dft", "known_error": "On alloys and other crystals with few anions or none in our tests, it missed measured formation enthalpies by 0.05 eV per atom and volumes by 1.5% on average. Its competing phases and elements may have used any of our builds. Put on one zero, their energies agreed within 0.13 meV per atom in nine of ten, but about one magnetic run in fifty ended in another state."}, "notes": ["A learned potential took the relaxation's first steps, and DFT finished it. No distortion of lower symmetry was looked for, except any that an order of spins or orbitals brings, so the crystal may be unstable against one.", "The hull is built from a list of measured and predicted phases of these elements, in the same method. Most of those were relaxed by a learned potential and then loosely by DFT, which in a few left the potential's cell as it was.", "In our tests the cohesive energies of 22 transition metals missed by 0.4 eV per atom on average, and a compound carries its elements' errors in proportion.", "The states at the Fermi level are averaged over about 0.1 eV.", "The formation energy is relative to fcc Ag, tetragonal In and α-Ga.", "Our list of phases has no other structure of this formula, so none was compared."], "values": {"formation_energy_eV_per_atom": 0.048, "energy_above_hull_meV_per_atom": 90, "cohesive_energy_eV_per_atom": 2.7, "band_gap_eV": 0.0, "states_at_fermi_level_per_eV_per_atom": 0.33, "unenhanced_sommerfeld_coefficient_mJ_per_K2_per_mol_of_atoms": 0.79, "density_g_per_cm3": 8.77, "volume_Å3_per_atom": 18.94, "magnetic_order": "none", "dimensions_of_bonding": 3, "is_polar": false, "nearest_neighbours_Å": {"Ag–Ga": 2.78, "Ag–In": 3.0}, "neighbours": {"Ag": "3 Ga at 2.78 Å, 3 In at 3.00 Å and 6 Ag at 3.11 Å [cuboctahedron]", "In": "6 Ag at 3.00 Å and 6 In at 3.11 Å [cuboctahedron]", "Ga": "6 Ag at 2.78 Å and 6 Ga at 3.11 Å [cuboctahedron]"}, "lowest_mixture_of_other_formulas": [{"formula": "Ag3In", "space_group": "Pmmn", "share_of_atoms": 0.6, "formation_energy_eV_per_atom": -0.054, "structure_is_by_analogy": true}, {"formula": "Ga", "share_of_atoms": 0.25}, {"formula": "AgIn2", "space_group": "Fm-3m", "share_of_atoms": 0.15, "formation_energy_eV_per_atom": -0.066, "structure_is_by_analogy": true}], "energy_above_that_mixture_meV_per_atom": 90}, "structure": {"cell": {"a": 3.106, "c": 27.215}, "sites": [["Ag", "6c", 0, 0, 0.2447], ["In", "3a", 0, 0, 0], ["Ga", "3b", 0, 0, 0.5]], "relaxed_in": "r²SCAN", "before_relaxation": {"source": "a calculated one from the Alexandria database", "space_group": "R-3m", "cell": {"a": 3.173, "c": 27.095}, "sites": [["Ag", "6c", 0, 0, 0.2448], ["In", "3a", 0, 0, 0], ["Ga", "3b", 0, 0, 0.5]]}}, "notes_on_the_results": {"notes": ["The AgIn₂ in the mixture lies 19 meV per atom below a measured form, which is in space group I4/mcm (COD 1509415).", "No lower state came from starting with parallel spins."]}, "run_times": {"relaxation_and_ground_state": ["The learned potential PET-MAD, first guess at the structure, which DFT may not use (4 atoms): 11 s on 4 vCPUs (AMD EPYC).", "r²SCAN single point, 4 runs (4 atoms): from 7 s (432 k-points, light settings) to 9 s (432 k-points, spin-polarised, light settings) on 4 vCPUs (Intel Xeon), summing to 33 s.", "r²SCAN relaxation (4 atoms, 675 k-points, 5 steps): 17 s on 4 vCPUs (Intel Xeon).", "r²SCAN relaxation (4 atoms, 2,646 k-points, 5 steps): 11 s on 16 vCPUs (Intel Xeon).", "r²SCAN single point with band energies (4 atoms, 675 k-points, bands at 276 k-points): 19 s on 4 vCPUs (Intel Xeon).", "Together these used 8.3 vCPU-minutes."]}}